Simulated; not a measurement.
{"material": "PtSe₂ on ZnPS₃", "family": "stacked monolayers of unlike semiconductors", "design": {"first": "ZnPS3", "second": "PtSe2"}, "what": "The band offsets of one monolayer on another. The barrier for an electron is the second sheet's conduction edge less the first's, and for a hole the first's valence edge less the second's. Where a sheet's two faces are of different elements, the one named last faces the other sheet. A polar sheet's free structure may be given either way up. No sheet's stability was tested. Structures are Cartesian, in Å.", "method": "Each free sheet is relaxed in r²SCAN+rVV10 within its structure type, after a rough relaxation in PBEsol. Its band edges against the vacuum are HSE06's, with r²SCAN's shift by spin–orbit coupling. A slightly strained common cell, relaxed in r²SCAN+rVV10, adds the dipole that joining makes. It stands for a twisted or incommensurate stack, on which the spacing and binding depend. The sheets' mixing of states and screening of each other are left out, as are excitons, and an alloy is one ordered cell. All is in VASP, without spin polarisation.", "check_against_measurements": {"summary": "No barrier for electrons was scored against a measurement in this family. Five between dichalcogenides of Mo, W or Pt were missed by 0.07 eV on average (Baranowski 2017, Li 2021, Catanzaro 2023, Zhao 2024, Zhang 2025). The one that was found for another sheet, from MoS₂ into BN, is converted from two measurements for holes that disagree (Xing 2020, Huberich 2026), and the calculation is 1.3 eV under their mean. The barrier for holes failed its check, mostly through doubtful measurements that it missed by up to 2.8 eV, as from WSe₂ into SnS₂ (Zribi 2019). It was 0.4 to 0.5 eV too small into BN from three dichalcogenides (Ulstrup 2019, Sushko 2020, Magorrian 2022), and 0.4 too large from MoSe₂ into PbI₂ (Xiao 2020). From WS₂ into GaS it is 0.97 eV, against 0.58 for stoichiometric GaS and 0.92 for a sulphur-poor film (Lu 2021). The least change below is a guess from those misses. No binding energy was checked.", "properties": {"barrier for electrons": {"bar": "unchecked", "least_change_taken_as_resolved": "0.6 eV"}}, "failed": {"barrier for holes": "an error in a change of 1.12 eV, against a bar of 0.35 and 1.07 for predicting no change, mostly through three doubtful measurements among nine"}}, "first": {"name": "ZnPS3", "formula": "ZnPS3", "structure_type": "a honeycomb of cations around pairs of P, like FePS₃", "edges_against_the_facing_vacuum_eV": {"r2SCAN": {"valence": -6.322, "conduction": -3.535}, "HSE06": {"valence": -6.744, "conduction": -3.314}, "HSE06_with_spin_orbit_shift": {"valence": -6.748, "conduction": -3.318}}, "edges_in_this_cell's_zone": ["K", "Γ"], "gap_eV": 3.43, "least_direct_gap_eV": 3.683, "vacuum_rise_from_far_to_facing_side_eV": 0.0, "before_relaxing": {"symbols": ["Zn", "P", "S", "Zn", "P", "S", "S", "S", "S", "S"], "cell": [[6.01046, -0.0, 0.0], [-3.00523, 5.205211, 0.0], [0.0, 0.0, 17.233791]], "positions": [[-0.002636, 3.471663, 8.616895], [-0.002636, 0.001522, 7.511393], [1.977072, 0.001522, 7.0], [3.002595, 1.736592, 8.616895], [3.002595, 5.206733, 9.722397], [3.992448, 3.492256, 10.233791], [0.987218, 1.715998, 10.233791], [1.022887, 5.206733, 10.233791], [2.012741, 3.492256, 7.0], [-0.992489, 1.715998, 7.0]]}, "relaxed": {"symbols": ["Zn", "P", "S", "Zn", "P", "S", "S", "S", "S", "S"], "cell": [[5.941912, 0.0, 0.0], [-2.970956, 5.145847, 0.0], [0.0, 0.0, 17.199653]], "positions": [[-0.002606, 3.432069, 8.599826], [5.939306, 0.001505, 7.505527], [1.957733, 0.001505, 6.999999], [2.96835, 1.716787, 8.599826], [5.939306, 0.001505, 9.694125], [3.948519, 3.449649, 10.199653], [0.977563, 1.699208, 10.199653], [3.978968, 0.001505, 10.199653], [1.988181, 3.449649, 6.999999], [4.959137, 1.699208, 6.999999]]}}, "second": {"name": "PtSe2", "formula": "PtSe2", "structure_type": "octahedra, like CdI₂", "edges_against_the_facing_vacuum_eV": {"r2SCAN": {"valence": -5.928, "conduction": -4.34}, "HSE06": {"valence": -6.099, "conduction": -4.167}, "HSE06_with_spin_orbit_shift": {"valence": -5.895, "conduction": -4.154}}, "edges_in_this_cell's_zone": ["Γ", "0.49 Å⁻¹ from Γ"], "gap_eV": 1.741, "least_direct_gap_eV": 2.075, "vacuum_rise_from_far_to_facing_side_eV": 0.0, "before_relaxing": {"symbols": ["Se", "Pt", "Se"], "cell": [[3.6608, 0.0, 0.0], [-1.8304, 3.170346, 0.0], [0.0, 0.0, 16.888908]], "positions": [[-0.0, 2.113564, 7.0], [0.0, 0.0, 8.444454], [1.8304, 1.056782, 9.888908]]}, "relaxed": {"symbols": ["Se", "Pt", "Se"], "cell": [[3.688999, 0.0, 0.0], [-1.844499, 3.194767, 0.0], [0.0, 0.0, 16.65252]], "positions": [[-0.0, 2.129845, 7.0], [-0.0, 0.0, 8.32626], [1.844499, 1.064922, 9.65252]]}}, "alignment": "type I, with both carriers lowest in PtSe₂", "barriers_from_first_into_second_eV": {"electron": -0.711, "hole": -0.978}, "stack": {"principal_strains": [[-0.0255, -0.0255], [0.0276, 0.0276]], "spacing_A": 3.477, "rigid_binding_meV_per_A2": 14.3, "rise_of_second_sheet_by_the_dipole_eV": 0.125, "before_relaxing": {"symbols": ["Zn", "P", "S", "Zn", "P", "S", "S", "S", "S", "S", "Zn", "P", "S", "Zn", "P", "S", "S", "S", "S", "S", "Zn", "P", "S", "Zn", "P", "S", "S", "S", "S", "S", "Se", "Pt", "Se", "Se", "Pt", "Se", "Se", "Pt", "Se", "Se", "Pt", "Se", "Se", "Pt", "Se", "Se", "Pt", "Se", "Se", "Pt", "Se"], "cell": [[10.029456, 0.0, 0.0], [-5.014728, 8.685763, 0.0], [0.0, 0.0, 23.191174]], "positions": [[3.344618, 5.793048, 8.599827], [0.001467, 0.00254, 7.505528], [0.001467, 3.88266, 7.0], [1.673042, 2.897794, 8.599827], [0.001467, 0.00254, 9.694126], [3.36175, 1.9426, 10.199654], [1.655911, 4.837854, 10.199654], [0.001467, 1.912927, 10.199654], [3.36175, 3.852988, 7.0], [1.655911, 0.957733, 7.0], [3.344618, 0.00254, 8.599827], [5.016195, 2.897794, 7.505528], [5.016195, 6.777914, 7.0], [-3.341686, 5.793048, 8.599827], [5.016195, 2.897794, 9.694126], [-1.652978, 4.837854, 10.199654], [-3.358817, 7.733109, 10.199654], [5.016195, 4.808181, 10.199654], [-1.652978, 6.748242, 7.0], [6.670639, 3.852988, 7.0], [-1.67011, 2.897794, 8.599827], [0.001467, 5.793048, 7.505528], [5.016195, 0.987405, 7.0], [6.68777, 0.00254, 8.599827], [0.001467, 5.793048, 9.694126], [3.36175, 7.733109, 10.199654], [6.670639, 1.9426, 10.199654], [0.001467, 7.703436, 10.199654], [8.376478, 0.957733, 7.0], [1.655911, 6.748242, 7.0], [6.041118, 0.997215, 16.191174], [7.473897, 2.651647, 14.864914], [5.324729, 3.065254, 13.538654], [3.175559, 3.478862, 16.191174], [4.608338, 5.133293, 14.864914], [2.45917, 5.546901, 13.538654], [-2.555559, 8.442155, 16.191174], [3.891949, 1.410823, 14.864914], [1.74278, 1.824431, 13.538654], [0.31, 5.960508, 16.191174], [1.74278, 7.61494, 14.864914], [-0.406389, 8.028547, 13.538654], [-0.40639, 2.238038, 16.191174], [1.02639, 3.89247, 14.864914], [-1.122779, 4.306077, 13.538654], [3.891949, 7.201331, 16.191174], [0.31, 0.17, 14.864914], [8.190288, 0.583608, 13.538654], [6.757508, 4.719685, 16.191174], [-1.839169, 6.374116, 14.864914], [6.041119, 6.787724, 13.538654]]}, "relaxed": {"symbols": ["Zn", "P", "S", "Zn", "P", "S", "S", "S", "S", "S", "Zn", "P", "S", "Zn", "P", "S", "S", "S", "S", "S", "Zn", "P", "S", "Zn", "P", "S", "S", "S", "S", "S", "Se", "Pt", "Se", "Se", "Pt", "Se", "Se", "Pt", "Se", "Se", "Pt", "Se", "Se", "Pt", "Se", "Se", "Pt", "Se", "Se", "Pt", "Se"], "cell": [[10.029456, 0.0, 0.0], [-5.014728, 8.685763, 0.0], [0.0, 0.0, 23.263613]], "positions": [[3.345671, 5.793392, 8.620754], [0.001176, 0.002622, 7.526229], [0.001273, 3.851035, 7.000861], [1.672097, 2.897121, 8.620512], [0.000898, 0.003225, 9.7239], [3.337404, 1.926699, 10.249103], [1.677751, 4.815807, 10.239887], [-0.002173, 1.944774, 10.246307], [3.335597, 3.868121, 7.004347], [1.681242, 0.973711, 7.003274], [3.343202, 0.002617, 8.618882], [5.016584, 2.897784, 7.527598], [5.017278, 6.747989, 7.002828], [-3.341758, 5.792631, 8.619369], [5.017272, 2.89827, 9.725461], [-1.687263, 4.827616, 10.231323], [-3.326713, 7.723489, 10.238804], [5.01547, 4.841188, 10.247355], [-1.678942, 6.763916, 7.0], [6.696388, 3.867794, 7.002652], [-1.670475, 2.896514, 8.619905], [0.000877, 5.791742, 7.521522], [5.016009, 0.957876, 7.003084], [6.688005, 0.002254, 8.619274], [0.000293, 5.790918, 9.715325], [3.336723, 7.711804, 10.245162], [6.699388, 1.92592, 10.246305], [0.0064, 7.734056, 10.229804], [8.349537, 0.972553, 7.003579], [1.682713, 6.762466, 7.002368], [6.041422, 0.997916, 16.261544], [7.474001, 2.650798, 14.987355], [5.322246, 3.065683, 13.715247], [3.175579, 3.479568, 16.263613], [4.607831, 5.132985, 14.990904], [2.46342, 5.549386, 13.718881], [-2.556099, 8.442512, 16.260725], [3.890909, 1.411224, 14.991068], [1.744597, 1.823642, 13.715249], [0.310541, 5.961347, 16.26064], [1.744143, 7.615899, 14.988498], [-0.409681, 8.031824, 13.725131], [-0.406484, 2.238574, 16.260113], [1.027978, 3.89309, 14.989794], [-1.117512, 4.303041, 13.722236], [3.892868, 7.201278, 16.261047], [0.310532, 0.171383, 14.98719], [8.19037, 0.587254, 13.714028], [6.75765, 4.717979, 16.262165], [-1.84002, 6.3739, 14.989818], [6.036541, 6.783539, 13.718156]]}}, "run_times": ["r²SCAN+rVV10 relaxation of a free sheet in VASP, on 6×6 k-points (10 atoms): 965 s on 16 vCPUs (AMD EPYC).", "r²SCAN and HSE06 bands of a free sheet in VASP, on 6×6 k-points (10 atoms): 198 s on 60 vCPUs (AMD EPYC).", "r²SCAN bands of a free sheet with spin–orbit coupling in VASP, on 6×6 k-points (10 atoms): 126 s on 60 vCPUs (Intel Xeon).", "r²SCAN+rVV10 relaxation of a free sheet in VASP, on 9×9 k-points (3 atoms): 258 s on 16 vCPUs (Intel Xeon).", "r²SCAN and HSE06 bands of a free sheet in VASP, on 12×12 k-points (3 atoms): 101 s on 16 vCPUs (AMD EPYC).", "r²SCAN bands of a free sheet with spin–orbit coupling in VASP, on 24×24 k-points (3 atoms): 111 s on 16 vCPUs (AMD EPYC).", "r²SCAN+rVV10 search for the stack's spacing in VASP, on 2×2 k-points (51 atoms): 1,404 s on 16 vCPUs (AMD EPYC).", "r²SCAN+rVV10 relaxation of the stack in VASP, on 2×2 k-points (51 atoms): 1,587 s on 16 vCPUs (Intel Xeon).", "r²SCAN+rVV10 energy and dipole of the stack in VASP, on 2×2 k-points (51 atoms): 640 s on 16 vCPUs (Intel Xeon).", "r²SCAN+rVV10 energy and dipole of the stack's lower sheet in VASP, on 2×2 k-points (30 atoms): 307 s on 16 vCPUs (Intel Xeon).", "r²SCAN+rVV10 energy and dipole of the stack's upper sheet in VASP, on 2×2 k-points (21 atoms): 223 s on 16 vCPUs (AMD EPYC)."]}